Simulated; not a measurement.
{"formula": "WSe2", "space_group": "P6_3/mmc", "property": "electric field gradients and quadrupole couplings", "method": {"name": "r²SCAN+rVV10", "program": "dft", "known_error": "In our tests on 74 crystals, 83 quadrupole couplings of various elements lay typically 10% from the measured ones, and within 25% four times in five, though small ones can be far off."}, "notes": ["The gradients are for atoms at rest. Vzz is the tensor's principal value of largest size.", "Spin–orbit coupling is left out, which can move the gradients at and beside W. In our tests it moved some heavy elements' by next to nothing, and Bi's in Bi₂Se₃ by over half.", "We haven't compared a gradient at W with measurement, so the known error doesn't cover it.", "The remaining notes are on the crystal's structure and ground state.", "The gap in r²SCAN+rVV10 is typically 20 to 30% too narrow, by our tests."], "structure": {"cell": {"a": 3.3, "c": 13.15}, "sites": [["W", "2c", "1/3", "2/3", 0.25], ["Se", "4f", "1/3", "2/3", 0.6233]], "relaxed_in": "r²SCAN+rVV10", "starting_structure": "a measured one from the Crystallography Open Database"}, "values": {"sites": {"W": {"Vzz_1e21_V_per_m2": -17.4, "asymmetry": 0.0}, "Se": {"Vzz_1e21_V_per_m2": -8.45, "asymmetry": 0.0, "Vzz_axis": "along c"}}}, "ground_state": {"method": "r²SCAN+rVV10", "program": "dft", "energy_above_hull_meV_per_atom": 0, "magnetic_order": "none"}, "notes_on_the_results": {"notes": ["By Löwdin's projections, Se's p orbital along the axis of Vzz holds 1.52 electrons, and the two across it 1.38 each on average. These counts move charge from anions to cations, so they compare only between sites with like neighbours, and to about 0.03 electron. So small an imbalance says little about the gradient."]}, "run_times": {"this_property": ["r²SCAN+rVV10 single point with electric field gradients (6 atoms, 363 k-points): 4 s on 4 vCPUs (AMD EPYC).", "r²SCAN+rVV10 single point (6 atoms, 363 k-points): 12 s on 4 vCPUs (AMD EPYC).", "Together these used 64 vCPU-seconds."]}}